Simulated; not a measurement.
{"formula": "Ta10Al6B", "space_group": "P-31m", "property": "Bader charges", "method": {"name": "r²SCAN, with Bader's analysis of the density", "program": "our DFT code", "known_error": "In our tests on over 100 crystals, our DFT code's and VASP's mean charges of an element differed by 0.01 e in the median, and by about 0.3 e at most, in perchlorates, where our DFT code's match a calculation with all the electrons."}, "notes": ["Sites are numbered by element in the order of the structure's list, and are given only where an element's atoms differ by 0.05 e or more.", "A Bader charge is not an oxidation state: in a salt it's usually smaller, and in an alloy it also counts how the atoms share the space.", "Our own script averages the atoms' charges, and gives any maximum of the density on a bond between two like atoms of a non-metal or metalloid to those atoms.", "Electrons between the atoms, as in an electride, count as an atom's unless the density has a maximum there.", "The values leave out spin–orbit coupling."], "structure": {"cell": {"a": 7.794, "c": 5.264}, "sites": [["Ta", "2c", "1/3", "2/3", 0], ["Ta", "2d", "1/3", "2/3", 0.5], ["Ta", "6k", 0.2398, 0, 0.2602], ["Al", "6k", 0.4015, 0, 0.7544], ["B", "1a", 0, 0, 0]], "relaxed_in": "r²SCAN", "starting_structure": "a calculated one from the Materials Project"}, "values": {"mean_charges_e": {"Ta": 0.29, "Al": -0.18, "B": -1.81}, "charges_of_unlike_sites_e": {"Ta1": -0.26, "Ta2": -0.08, "Ta3": 0.59}, "mean_basin_volumes_Å3": {"Ta": 17.9, "Al": 14.1, "B": 13.1}}, "ground_state": {"method": "r²SCAN", "program": "our DFT code", "energy_above_hull_meV_per_atom": 31, "magnetic_order": "none"}, "run_times": {"this_property": ["Our DFT code, r²SCAN single point with Bader charges (17 atoms, 490 k-points): 69 s on 16 vCPUs (AMD EPYC)."]}}